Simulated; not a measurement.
{"formula": "C11H14ClN3O2S", "space_group": "P-1", "property": "effective masses", "method": {"name": "r²SCAN+rVV10 without spin–orbit coupling or phonons, as the bare bands' conductivity masses, averaged over each edge's carriers at 300 K", "program": "The DFT code and BoltzTraP2 26.3.1"}, "notes": ["A carrier's mass is the harmonic mean over directions.", "The distance to the next band is the least at one k-point, among the states within 0.1 eV of the edge.", "A density-of-states mass gives the effective density of states at 300 K, and can lie under the conductivity mass where a band isn't parabolic.", "Values are capped at 50 mₑ. A heavier mass is only rough, and the interpolation's noise can make it far too light.", "Coordinates of k are in the reciprocal axes of the conventional cell.", "The remaining notes are on the crystal's structure and ground state.", "In a crystal of molecules, the gap in r²SCAN+rVV10 was typically 35 to 45% narrower than by G₀W₀ in our tests."], "values": {"electron_mass_mₑ": 12, "electron_masses_by_direction_mₑ": {"along b": 4.3, "at 14° from the normal to the ab plane": "over 50", "at 22° from the normal to the bc plane": "over 50"}, "electron_density_of_states_mass_mₑ": 10, "effective_density_of_conduction_states_at_300_K_per_cm3": 8.2e+20, "conduction_bottom_at": "Γ", "distance_to_the_next_conduction_band_eV": 0.1, "hole_mass_mₑ": 4.6, "hole_masses_by_direction_mₑ": {"at 4° from a": 1.9, "at 12° from the normal to the ac plane": 7.7, "normal to the ab plane": "over 50"}, "hole_density_of_states_mass_mₑ": 4.4, "effective_density_of_valence_states_at_300_K_per_cm3": 2.3e+20, "valence_top_at": "zone-boundary point k = (0, 0, 0.5)", "distance_to_the_next_valence_band_eV": 0.05}, "structure": {"cell": {"a": 6.782, "b": 6.831, "c": 14.586, "alpha": 98.56, "beta": 93.57, "gamma": 111.61}, "sites": [["C", "2i", -0.0335, 0.4498, 0.2335], ["C", "2i", -0.0122, 0.4236, 0.1389], ["C", "2i", 0.1512, 0.5464, 0.2968], ["C", "2i", 0.2037, 0.0167, 0.1701], ["C", "2i", 0.1891, 0.4944, 0.1083], ["C", "2i", 0.2687, 0.0112, 0.0721], ["C", "2i", 0.357, 0.6188, 0.2686], ["C", "2i", 0.372, 0.5926, 0.1727], ["C", "2i", 0.3992, 0.1256, 0.2426], ["C", "2i", 0.4497, 0.7063, 0.4209], ["C", "2i", 0.4899, 0.2129, 0.41], ["H", "2i", 0.1539, 0.6533, 0.912], ["H", "2i", 0.1299, 0.8633, 0.6047], ["H", "2i", 0.0966, 0.103, 0.179], ["H", "2i", 0.188, 0.6034, 0.7417], ["H", "2i", 0.1159, 0.8543, 0.1816], ["H", "2i", 0.1915, 0.1001, 0.6454], ["H", "2i", 0.1295, 0.9366, 0.0188], ["H", "2i", 0.1805, 0.0865, 0.3465], ["H", "2i", 0.2048, 0.4731, 0.0344], ["H", "2i", 0.257, 0.1438, 0.5017], ["H", "2i", 0.3567, 0.173, 0.0598], ["H", "2i", 0.3719, 0.9212, 0.0615], ["H", "2i", 0.4858, 0.2894, 0.232], ["H", "2i", 0.4906, 0.9578, 0.7648], ["O", "2i", 0.0706, 0.9739, 0.6111], ["O", "2i", 0.3156, 0.7149, 0.5958], ["N", "2i", 0.3388, 0.1314, 0.3365], ["N", "2i", 0.4165, 0.2134, 0.4971], ["N", "2i", 0.4766, 0.2923, 0.6601], ["S", "2i", 0.1716, 0.5968, 0.4181], ["Cl", "2i", 0.3774, 0.3147, 0.8644]], "relaxed_in": "r²SCAN+rVV10", "starting_structure": "a measured one from the Crystallography Open Database"}, "ground_state": {"method": "r²SCAN+rVV10", "program": "dft", "energy_above_hull_meV_per_atom": 183, "magnetic_order": "none"}, "notes_on_the_results": {"notes": ["Electrons, whose edge lies at Γ: 4.32 mₑ along b, 76 at 14° from the normal to the ab plane and 200 at 22° from the normal to the bc plane, with a harmonic mean of 12.0. Their density-of-states mass, with all bands and valleys, is 10.2 mₑ. At the edge's own wavevector, the next band lies 0.34 eV higher. Among the states within 0.1 eV of the edge, that vertical distance falls to about 0.10 eV.", "The valence band comes within 0.02 eV of its top at Γ too.", "Holes, whose edge lies at the zone-boundary point k = (0, 0, 0.5): 1.91 mₑ at 4° from a, 7.67 at 12° from the normal to the ac plane and 630 normal to the ab plane, with a harmonic mean of 4.58. Their band comes within 0.02 eV of that edge at Γ, where the gap counts as direct. Their density-of-states mass, with all bands and valleys, is 4.38 mₑ. At the edge's own wavevector, the next band lies 0.11 eV lower. Among the states within 0.1 eV of the edge, that vertical distance falls to about 0.05 eV.", "The remaining notes are on the crystal's structure and ground state.", "Its volume ends 8% smaller than in the measured structure from which it began. The calculation leaves out thermal and zero-point expansion."], "on_the_method": {"known_error": "We have no test on crystals of molecules or on bands as narrow as its electrons' and holes', whose masses depend strongly on the functional, and whose real carriers often hop as small polarons."}}, "run_times": {"this_property": ["r²SCAN+rVV10 single point with band energies, 5 runs (64 atoms, 18 k-points): from 13 s (bands at 1 k-point) to 80 s (bands at 320 k-points) on 16 vCPUs (Intel Xeon), summing to 3.9 min.", "BoltzTraP2, band interpolation and Boltzmann transport (64 atoms, 6 bands, 277 irreducible k-points): 3 s on 4 vCPUs (AMD EPYC).", "Together these used 62 vCPU-minutes."]}}